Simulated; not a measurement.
{"formula": "Sc2PtAu", "space_group": "Amm2", "property": "optical response and colour of a metal", "method": {"name": "r²SCAN", "program": "dft", "known_error": "In our tests on 21 metals, its reflectance near 633 nm missed the measured one by 4 percentage points in the median, but by 19 to 28 in copper, TiN and AuAl₂, and in an earlier test by 38 in VN."}, "notes": ["The spectrum is that of independent particles, without local fields or spin–orbit coupling. The free electrons' damping isn't calculated, but taken as 0.1 eV. The transitions between bands are smeared by 0.1 eV, and their lifetimes, which would smooth peaks and dips, are left out.", "A reflectance is a flat surface's at normal incidence, and the colour is that of its mirror reflection in daylight. They and ε are means over polarisations. The film is free-standing and has that mean ε, and the sunlight is AM1.5G. The sphere is far smaller than the wavelength, and a value for a range is a mean over photon energy. The dip is the lowest clear local minimum from 390 to 750 nm, and its place is only rough.", "r²SCAN puts the filled d bands of Au too high, so any transitions from them begin too low, in a true metal by some tenths of an eV.", "The lowest plasmon is taken as the first energy at which ε₁ rises through zero with an ε₂ under 2, or under 5 if that zero is sharp. The strongest peak of energy loss can lie far higher. Over 8 eV ε₁ often grazes zero, so the plasmon can be many eV wide, and another zero could have counted. Its energy hasn't been tested against measurement."], "caution": "The crystal's structure or ground state is in some doubt; see the notes after the results.", "values": {"unscreened_plasma_energy_of_free_electrons_eV": 4.12, "least_unscreened_plasma_energy_over_polarisations_eV": 3.45, "polarisation_of_plasmon_and_onset": "along a", "lowest_plasmon_eV": 11.72, "interband_onset_eV": null, "reflectance_percent": {"450 nm": 42, "550 nm": 49, "633 nm": 53, "650 nm": 54}, "permittivity_at_633_nm": {"ε1": -3.5, "ε2": 14}, "dip_in_reflectance": {"wavelength_nm": 400, "reflectance_percent": 38}, "interband_ε2": {"0.5 eV": 76, "0.75 eV": 60, "1 eV": 40, "1.25 eV": 25, "1.5 eV": 15, "2 eV": 13, "3 eV": 9.2, "5 eV": 9.5}, "plasmonic_quality_−ε1/ε2_at_633_nm": 0.25, "colour_CIELAB": {"L*": 76, "a*": 1, "b*": 8, "C*": 8}, "sunlight_absorbed_by_an_opaque_piece_percent": 41, "daylight_through_a_10_nm_film_percent": 35, "width_of_hyperbolic_range_eV": 0.0, "absorption_of_a_small_sphere_in_water_um2_per_um3": {"400 to 700 nm": 21, "700 to 1350 nm": 6.5}, "mean_interband_ε2_from_800_to_2500_nm": 41}, "structure": {"cell": {"a": 4.425, "b": 3.414, "c": 10.19}, "sites": [["Sc", "2a", 0, 0, 0], ["Sc", "2b", 0.5, 0, 0.281], ["Pt", "2a", 0, 0, 0.7319], ["Au", "2b", 0.5, 0, 0.5525]], "relaxed_in": "r²SCAN", "starting_structure": "a calculated one from the Alexandria database"}, "ground_state": {"method": "r²SCAN", "program": "dft", "energy_above_hull_meV_per_atom": 17, "magnetic_order": "none"}, "notes_on_the_results": {"notes": ["The free electrons' plasma energy is 4.12 eV (4.4 along a, 4.4 along b and 3.4 along c). The plasmon is given for light polarised along a, where the crystal conducts best. That polarisation's ε₁ first rises through zero at 1.88 eV, but with an ε₂ of 9.9 that is too damped to count as a plasmon. The lowest zero that is sharp, or has little loss, is the plasmon at 11.72 eV.", "Up to 8 eV, the mean ε₂ of the transitions between bands has a local peak of 12 at 3.6 eV. For light polarised along a, the ε₂ of the transitions between bands is already over 1 at 0.3 eV, the lowest energy that is looked at, so no onset is given. A clear window, in which it stays under 1 just above the plasmon, is looked for only where the plasmon lies under 5 eV.", "At 633 nm, by axis, ε is 0.72 + 10i along a, −11 + 13i along b and −0.44 + 17i along c. Depending on the polarisation, it reflects 42% along a, 67% along b and 52% along c, a contrast of 25 points.", "The absorption of a small sphere of it in water has no strong, clear peak between 0.5 and 5 eV, but rises to 51 μm² per μm³ by 5 eV. The sphere's plasmon needs ε₁ near −3.5 and a small ε₂.", "From 1.88 eV to 3.11 eV, ε₁ is negative for one polarisation and positive for another, and that is the widest of several such stretches. But to count as hyperbolic it has to be larger in size than ε₂ in both, and no such range is 0.05 eV wide. Within that stretch it comes nearest at 2.40 eV, where ε is 3.9 + 11i along a, −3.9 + 10i along b and −2.9 + 10i along c.", "The remaining notes are on the crystal's structure and ground state.", "Another structure of this formula, one built by analogy with a form of Er₂PtAu, in space group Pmc2_1, lies 9 meV per atom below the crystal."]}, "run_times": {"this_property": ["r²SCAN single point with independent-particle optics (4 atoms, 756 k-points, 378-point k-mesh for the optics, 69 bands, k·p interpolation between the k-points): 45 s on 4 vCPUs (AMD EPYC)."]}}